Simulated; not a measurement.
{"formula": "La2Ta3Si4", "space_group": "P2_1/c", "property": "electric field gradients and quadrupole couplings", "method": {"name": "r²SCAN", "program": "dft", "known_error": "In our tests on 74 crystals, 83 quadrupole couplings of various elements lay typically 10% from the measured ones, and within 25% four times in five, though small ones can be far off."}, "notes": ["The gradients are for atoms at rest. Vzz is the tensor's principal value of largest size. A coupling is the size of eQVzz/h, for the isotope's tabulated quadrupole moment Q (Stone, IAEA, INDC(NDS)-0833, 2021). A site's number counts its element's sites in the structure's order.", "Spin–orbit coupling is left out, which can move the gradients at and beside Ta. In our tests it moved some heavy elements' by next to nothing, and Bi's in Bi₂Se₃ by over half."], "caution": "Some of these results are doubtful; see the notes after them.", "structure": {"cell": {"a": 7.192, "b": 7.183, "c": 7.083, "beta": 108.86}, "sites": [["La", "4e", 0.3201, 0.1636, 0.4374], ["Ta", "2a", 0, 0, 0], ["Ta", "4e", 0.2351, 0.6725, 0.2505], ["Si", "4e", 0.0035, 0.1275, 0.6277], ["Si", "4e", 0.4037, 0.5453, 0.6199]], "relaxed_in": "r²SCAN", "starting_structure": "a guess, made by putting other elements into a known structure and scaling its cell"}, "values": {"sites": {"La": {"Vzz_1e21_V_per_m2": 14.4, "asymmetry": 0.48, "Vzz_axis": "at 65° to its shortest bond (to Si)", "isotope": "139La", "quadrupole_coupling_size_MHz": 71.5, "highest_NQR_line_MHz": 15.0}, "Ta1": {"Vzz_1e21_V_per_m2": 12.4, "asymmetry": 1.0, "isotope": "181Ta", "quadrupole_coupling_size_MHz": 951, "highest_NQR_line_MHz": 182}, "Ta2": {"Vzz_1e21_V_per_m2": 7.05, "asymmetry": 0.33, "isotope": "181Ta", "quadrupole_coupling_size_MHz": 540, "highest_NQR_line_MHz": 114}, "Si1": {"Vzz_1e21_V_per_m2": 2.61, "asymmetry": 0.59}, "Si2": {"Vzz_1e21_V_per_m2": 2.52, "asymmetry": 0.15}}}, "ground_state": {"method": "r²SCAN", "program": "dft", "energy_above_hull_meV_per_atom": 100, "magnetic_order": "none"}, "notes_on_the_results": {"notes": ["At Ta1, Ta2, Si1 and Si2, a coarser mesh of k-points may change the gradient by up to a quarter, or by 0.04 × 10²¹ V/m² where it is small.", "Where the asymmetry is near 1, Vzz's sign and axis say little."]}, "run_times": {"this_property": ["r²SCAN single point with electric field gradients, 2 runs (18 atoms): 20 s (280 k-points) and 38 s (576 k-points) on 16 vCPUs (AMD EPYC)."]}}